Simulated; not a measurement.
{"formula": "LiBaAs", "space_group": "P-6m2", "property": "self-trapping of a carrier as a small polaron", "of": {"carrier": "hole"}, "method": {"name": "r²SCAN+rVV10 supercell at one k-point, searched from several distortions in PBEsol, with the carrier's self-interaction avoided by taking its energy from an orbital of the distorted, neutral cell and its forces from a run with a twentieth of it", "program": "VASP 6.6.1, with our DFT code for the permittivities", "known_error": "In 34 cases in oxides and halides, of which only three were free holes, it agreed with measurement on whether a carrier traps itself."}, "notes": ["A starting distortion around a single atom was calculated for As, and for no other element.", "The remaining notes are on the crystal's structure and ground state.", "A real form can lie above another if it is made at high pressure or temperature. DFT can also misrank two forms, as r²SCAN puts rutile above anatase, and hcp Co above bcc."], "caution": "The crystal's structure or ground state is in some doubt; see the notes after the results.", "structure": {"cell": {"a": 4.506, "c": 4.571}, "sites": [["Li", "1a", 0, 0, 0], ["Ba", "1d", "1/3", "2/3", 0.5], ["As", "1e", "2/3", "1/3", 0]], "relaxed_in": "r²SCAN+rVV10", "starting_structure": "a calculated one from the Materials Project"}, "values": {"trapping_energy_eV": 0.0}, "ground_state": {"method": "r²SCAN+rVV10", "program": "our DFT code", "energy_above_hull_meV_per_atom": 44, "magnetic_order": "none"}, "notes_on_the_results": {"notes": ["The supercell has 48 atoms, and its images lie 11.9 Å apart. In that cell, at one mean-value k-point, away from Γ, VASP relaxed one starting distortion with PBEsol, in which it never bound the hole, and then that one with r²SCAN+rVV10. In r²SCAN+rVV10, at that k-point, the undistorted cell's highest filled orbital is 81% on As, 11% on Ba and 8% on Li, counting only what lies within spheres about the atoms.", "No self-trapped hole was found. From the likeliest starting structure it spread too far to count as localised in both functionals, even when the forces that it exerts on the atoms were artificially increased. So the trapping energy is given as 0. A large polaron, wider than the cell, isn't ruled out.", "The remaining notes are on the crystal's structure and ground state.", "The crystal lies 44 meV per atom above another structure of this formula, one built by analogy with a form of LiBaP, in space group P6_3/mmc.", "At its size, the gap in r²SCAN+rVV10 is typically 20 to 40% too narrow, by our tests, and can be under half the real one."]}, "run_times": {"this_property": ["Our DFT code, r²SCAN single point, 2 runs (3 atoms): 7 s (5×5×5 k-mesh) and 7 s (8×8×8 k-mesh) on 4 vCPUs (AMD EPYC).", "Our DFT code, r²SCAN single point with band energies, 2 runs (3 atoms, 7×7×7 k-mesh): 7 s (bands at 3 k-points) and 11 s (bands at 133 k-points) on 4 vCPUs (AMD EPYC).", "Our DFT code, r²SCAN DFPT Γ-point phonons, permittivity and Born charges with their ground state (3 atoms, 7×7×7 k-mesh, further k-points of its own for the field's response): 59 s on 4 vCPUs (Intel Xeon).", "pydefect, finite-size charge corrections, 2 runs: 2 to 3 s each on 4 vCPUs (AMD EPYC)."]}}